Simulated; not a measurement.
{"step": "NH2* + O* → NH* + OH*", "face": "Pt(111)", "about": "Part of a network of reactions for the thermal atomic layer deposition of Pt on itself. The slab was cut from the crystal at rev-vdW-DF2's lattice (a = 3.954 Å), and is 6.8 Å thick, with its lowest 50% of atoms held. In rev-vdW-DF2's tests of this slab with Cl, CO and an adatom, a finer k-mesh than the energies' moved an energy of adsorption by up to 0.02 eV (1.5%), a wider cell (where the site was the same) by 0.03 eV (1.7%), and more held layers by 0.04 eV (2.7%), where the percentages are of those energies' mean size.", "method": "Plane-wave PAW DFT in our DFT code. rev-vdW-DF2 made the structures and vibrations, from starts that learned potentials proposed, and r²SCAN+rVV10, optB88-vdW and RPBE are single points on those structures. optB88-vdW is close kin to rev-vdW-DF2, so their agreement shows little, and RPBE has no dispersion, so it binds large fragments too weakly. A star marks what is adsorbed. Each fragment is alone in its cell on a clean face, where a film that grows is crowded and rough. Energies are electronic, with no zero-point energy unless they say so. The slab is Pt76, with its lowest 38 atoms held, in a cell of 1.29 nm² by 22.5 Å, with a dipole correction. Its k-mesh is 2×2 shifted for structures and 3×3 shifted for energies, which are extrapolated from a Gaussian smearing of 0.2 eV. Each energy had a search for lower electronic states. rev-vdW-DF2's also tested for a magnet, and the other methods have spin only where it found one. Wavenumbers are with the slab held still, so by the reduced mass the stretch of a bond to one of its atoms is too low, by up to about half where that atom is much the lighter. Reactants and products are each at their lowest found, and apart, from runs that aren't among those timed here. Atoms count as bonded within 1.22 times the sum of their covalent radii plus 0.1 Å, and hollows of different stacking aren't told apart.", "search": "The learned potential PET-MAD began 18 scans and 40 guesses with the bonds half made, and refined the lowest, which it also tried at 24 other places. Another learned potential climbed from 32 copies of the lowest tops. DFT tried 2 of the lowest paths, and a lower one may exist. Moves between sites and conformers are taken to be faster than the step. One calculator jumped between all these structures, which is the likely cause of any warning on its trajectory's energy.", "known_errors": ["Against 15 barriers of small molecules on Ru, Rh, Ir and NiAl, derived from measurements (three are those of functionals that match molecular beams, one of them RPBE), the mean absolute error was 0.41 eV (46% of the mean size) in rev-vdW-DF2, 0.50 (55%) in r²SCAN+rVV10, 0.35 (39%) in optB88-vdW and 0.16 (18%) in RPBE. On average rev-vdW-DF2 put the 7 from the gas 0.56 eV (77%) too low, the 5 splittings on the surface 0.29 eV (31%) too low and the 3 recombinations 0.28 eV (22%) too high. In rev-vdW-DF2, 29 differences between them of over 0.2 eV (0.87 on average) were 58% off, and 86% had the right sign. So rev-vdW-DF2 missed our pass mark (0.2 eV and 25%, with differences under 50% off and 85% right in sign). RPBE met it. Trends between faces are barely tested. No measured case had a halogen, a precursor or a large ligand, or was on Mo or a silicide.", "A random 162 steps were searched again on PET-MAD alone, about three times as hard and from another seed. In rev-vdW-DF2 its top was over 0.1 eV lower (about 14% of a typical barrier) in 24, and that much higher in 11. Only 10 of the lower ones were converged saddles that lead to the products, and those were at most 0.5 eV lower.", "As a test of the program alone, VASP made r²SCAN+rVV10 single points on the same structures for 1099 steps of smaller fragments without spin. Its barriers differed from our DFT code's by a mean 0.004 eV (0.6% of their mean size), and by at most 0.03."], "outcome": "The top is a saddle that was converged on DFT's forces, with a negative curvature along its mode. DFT relaxations from its two sides gave the structures before and after it. Those could stop at 0.05 eV/Å, so either may be a shelf and no true minimum.", "top_above_the_reactants_eV": {"rev-vdW-DF2": 0.97, "r²SCAN+rVV10": 1.09, "optB88-vdW": 0.99, "RPBE": 0.94, "range": "0.15 eV, 15% of their mean size (0.12 eV without RPBE)"}, "reaction_energy_eV": {"rev-vdW-DF2": -0.07, "r²SCAN+rVV10": -0.08, "optB88-vdW": -0.05, "RPBE": -0.08, "range": "0.03 eV, of values near zero (0.03 eV without RPBE)", "signs": "agree"}, "rates": {"about": "By transition-state theory, at kT/h over the highest in free energy of the top and the two sides, with no tunnelling, diffusion or count of equivalent paths. Where two fragments meet, a constant is per site, and is to be multiplied by both coverages. The adsorbate's atoms vibrate harmonically on a rigid slab, with imaginary modes and those under 50 cm⁻¹ raised to that, which understates the entropy of what is loosely bound.", "°C": [200, 300, 400], "forward": {"rev-vdW-DF2_zero_point_change_to_the_top_eV": -0.15, "rev-vdW-DF2_prefactor_over_the_top_at_300_°C_per_s": "7.2e+12", "log10_rate_constant_per_s": {"rev-vdW-DF2": [4.0, 5.6, 6.7], "r²SCAN+rVV10": [2.8, 4.6, 5.8], "optB88-vdW": [3.8, 5.5, 6.6], "RPBE": [4.3, 5.9, 6.9], "range": [1.5, 1.3, 1.1], "range_without_RPBE": [1.2, 1.0, 0.9]}}, "backward": {"rev-vdW-DF2_zero_point_change_to_the_top_eV": -0.11, "rev-vdW-DF2_prefactor_over_the_top_at_300_°C_per_s": "5.1e+12", "log10_rate_constant_per_s": {"rev-vdW-DF2": [2.8, 4.5, 5.7], "r²SCAN+rVV10": [1.4, 3.4, 4.8], "optB88-vdW": [2.8, 4.5, 5.8], "RPBE": [3.0, 4.7, 5.9], "range": [1.6, 1.3, 1.1], "range_without_RPBE": [1.4, 1.1, 1.0]}}}, "in_rev-vdW-DF2": {"apart": {"NH2*": "N to 2 Pt", "O*": "O to 3 Pt", "NH*": "N to 3 Pt", "OH*": "O to 2 Pt"}, "along_the_path": {"before": {"eV_against_the_top_on_the_structures_mesh": -0.77, "parting_N1–H3_Å": 1.03, "forming_H3–O4_Å": 2.3, "bonded": "N to 2 Pt; O to 3 Pt"}, "top": {"eV_against_the_top_on_the_structures_mesh": 0.0, "parting_N1–H3_Å": 1.31, "forming_H3–O4_Å": 1.21, "bonded": "N to 2 Pt; O to 2 Pt"}, "after": {"eV_against_the_top_on_the_structures_mesh": -0.94, "parting_N1–H3_Å": 2.95, "forming_H3–O4_Å": 0.98, "bonded": "N to 3 Pt; O to 2 Pt"}}, "at_the_top": {"bonds_to_the_slab_Å": {"N1–Pt(s)": [2.02, 2.05], "O4–Pt(s)": [2.04, 2.08]}, "own_bonds_Å": {"N1–H2": 1.03, "N1–H3": 1.31, "H3–O4": 1.21}, "bader_charge_e": -0.78, "bader_charges_e": {"N1": -0.88, "H2": 0.38, "H3": 0.55, "O4": -0.82}, "work_function_eV": {"clean": 5.95, "with_it": 5.74}, "d_band_centre_of_the_bonded_atoms_when_clean_eV": -2.18, "largest_move_of_a_slab_atom_Å": 0.3, "wavenumbers_cm-1": "1208i 205 325 382 464 524 631 824 900 1299 1477 3331", "structure_Å": "N1 0.00 0.00 1.53; H2 -0.25 -0.73 2.21; H3 -0.05 1.28 1.78; O4 -0.05 2.46 1.53; Pt(s) -1.28 0.23 -0.02; Pt(s) 1.41 -0.60 0.17; Pt(s) -1.42 3.15 0.13; Pt(s) 1.29 2.27 0.00"}}, "run_times": ["a search for a fragment's poses with the learned potential PET-MAD (79 atoms): 113 s on 16 vCPUs (AMD EPYC).", "a search for a step's saddles with the learned potential PET-MAD (80 atoms): 1,290 s on 16 vCPUs (Intel Xeon).", "rev-vdW-DF2 search for a saddle and its ends in our DFT code, with the learned potential PET-MAD choosing the steps (80 atoms): 1,099 s on 16 vCPUs (AMD EPYC).", "rev-vdW-DF2 relaxation of a slab in our DFT code (76 atoms): 85 s on 16 vCPUs (Intel Xeon).", "rev-vdW-DF2 single point on a slab in our DFT code, with a search for lower electronic states, 3 runs (76 to 80 atoms): 46 to 482 s each on 16 vCPUs (AMD EPYC, Intel Xeon).", "r²SCAN+rVV10 single point on a slab in our DFT code, with a search for lower electronic states, 2 runs (76 to 80 atoms): 208 to 397 s each on 16 vCPUs (AMD EPYC, Intel Xeon).", "optB88-vdW single point on a slab in our DFT code, with a search for lower electronic states, 2 runs (76 to 80 atoms): 71 to 82 s each on 16 vCPUs (AMD EPYC).", "RPBE single point on a slab in our DFT code, with a search for lower electronic states, 2 runs (76 to 80 atoms): 78 to 90 s each on 16 vCPUs (AMD EPYC).", "searches for saddles and their ends with a learned potential, and not DFT (80 atoms): 29 s on one shared H100.", "rev-vdW-DF2 force constants of an adsorbate by finite differences in our DFT code (80 atoms): 480 s on 16 vCPUs (AMD EPYC)."]}